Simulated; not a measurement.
{"series": "Core levels of the products of the adsorption of MoO2Cl2 on the metals, nitrides and oxides that meet in selective deposition", "what_changes": "the surface", "about": "These values are gathered from the members' own records, and the series may have further members that aren't given here. A pair of members is compared in the methods that have both. The methods disagree on it if two put it in opposite orders, each by more than any stated margin, and it's otherwise too close to tell if one is within that margin. Signs are counted likewise. A percentage is null where the mean size is within the margin. Agreement between methods doesn't show that they're right.", "quantities": [{"quantity": "Mo 3d5/2 binding energy from the Fermi level, in eV", "methods_and_checks": ["Plane-wave PAW DFT in VASP 6.6.1, as the difference of total energies with and without a core hole, corrected on a surface for the hole's periodic images. Each functional takes the same structure, which r²SCAN+rVV10 in our DFT code relaxed, mostly from a learned potential's proposal. Each element's binding energies are tied to one measured line, so the functionals' agreement on their size shows little, and it's their changes between members that test them. The runs have a frozen core, and on our test molecules r²SCAN's 2p shifts of Al, Si, P and S were on average 6 to 7% larger than all-electron PySCF's, by up to 0.6 eV, and some metals' were off by as large a share or more. A small shift whose initial- and final-state parts nearly cancel can be off by a larger one. A member with unlike atoms of an element gives the sort that its note names. Unless the quantity names an element, that atom can be of another element from one member to the next, as the one that binds comes first. Outside metals each face has its own zero, its vacuum level, so a change of binding energy between faces includes that of their potentials, and spectra wouldn't show it as it stands. Members can differ in their site and coverage, and their own records have the known errors."], "members": [{"member": "bare Co(0001)", "note": "3d5/2 of Mo in ClMoO2, bonded to 2 O and Cl, and to 2 Co of the surface; its own record has a doubt; its sort is unchecked against measurements", "r²SCAN": 229.16, "RPBE": 229.1, "PBEsol": 229.1}, {"member": "Ru(0001), with a quarter layer of O in hcp hollows (2×2)", "note": "3d5/2 of Mo in ClMoO2, bonded to 2 O and Cl, and to O of the surface; its sort is unchecked against measurements", "r²SCAN": 229.93, "RPBE": 229.73, "PBEsol": 229.69}, {"member": "bare Mo(110)", "note": "3d5/2 of Mo in ClMoO2, bonded to 2 O and Cl, and to 3 Mo of the surface; its sort is unchecked against measurements", "r²SCAN": 227.79, "RPBE": 227.77, "PBEsol": 227.79}, {"member": "bare W(110)", "note": "3d5/2 of Mo in ClMoO2, bonded to 2 O and Cl, and to 2 W of the surface; its sort is unchecked against measurements", "r²SCAN": 228.55, "RPBE": 228.45, "PBEsol": 228.43}], "agreement": {"margin": 0.1, "all methods": {"on_each_member's_sign": {"agree": 4, "disagree": 0}, "on_each_pair's_order": {"agree": 6, "disagree": 0}}, "RPBE against r²SCAN": {"on_each_member's_sign": {"agree": 4, "disagree": 0}, "on_each_pair's_order": {"agree": 6, "disagree": 0}, "mean_difference": -0.095, "mean_absolute_difference_as_percent_of_the_mean_size": 0.0, "mean_absolute_difference_in_changes_between_members_as_percent_of_their_mean_size": 8.3}, "PBEsol against r²SCAN": {"on_each_member's_sign": {"agree": 4, "disagree": 0}, "on_each_pair's_order": {"agree": 6, "disagree": 0}, "mean_difference": -0.105, "mean_absolute_difference_as_percent_of_the_mean_size": 0.0, "mean_absolute_difference_in_changes_between_members_as_percent_of_their_mean_size": 11.1}}}, {"quantity": "shift from free MoO2Cl2's Mo bonded to 2 O and 2 Cl, in eV", "methods_and_checks": ["Plane-wave PAW DFT in VASP 6.6.1, as the difference of total energies with and without a core hole, corrected on a surface for the hole's periodic images. Each functional takes the same structure, which r²SCAN+rVV10 in our DFT code relaxed, mostly from a learned potential's proposal. Each element's binding energies are tied to one measured line, so the functionals' agreement on their size shows little, and it's their changes between members that test them. The runs have a frozen core, and on our test molecules r²SCAN's 2p shifts of Al, Si, P and S were on average 6 to 7% larger than all-electron PySCF's, by up to 0.6 eV, and some metals' were off by as large a share or more. A small shift whose initial- and final-state parts nearly cancel can be off by a larger one. A member with unlike atoms of an element gives the sort that its note names. Unless the quantity names an element, that atom can be of another element from one member to the next, as the one that binds comes first. Outside metals each face has its own zero, its vacuum level, so a change of binding energy between faces includes that of their potentials, and spectra wouldn't show it as it stands. Members can differ in their site and coverage, and their own records have the known errors."], "members": [{"member": "bare Co(0001)", "note": "3d5/2 of Mo in ClMoO2, bonded to 2 O and Cl, and to 2 Co of the surface; counted from free MoO2Cl2's Mo bonded to 2 O and 2 Cl; its own record has a doubt; its sort is unchecked against measurements", "r²SCAN": -5.44, "RPBE": -5.27, "PBEsol": -4.94}, {"member": "Ru(0001), with a quarter layer of O in hcp hollows (2×2)", "note": "3d5/2 of Mo in ClMoO2, bonded to 2 O and Cl, and to O of the surface; counted from free MoO2Cl2's Mo bonded to 2 O and 2 Cl; its sort is unchecked against measurements", "r²SCAN": -4.48, "RPBE": -4.4, "PBEsol": -4.15}, {"member": "bare Mo(110)", "note": "3d5/2 of Mo in ClMoO2, bonded to 2 O and Cl, and to 3 Mo of the surface; counted from free MoO2Cl2's Mo bonded to 2 O and 2 Cl; its sort is unchecked against measurements", "r²SCAN": -7.19, "RPBE": -6.94, "PBEsol": -6.62}, {"member": "bare W(110)", "note": "3d5/2 of Mo in ClMoO2, bonded to 2 O and Cl, and to 2 W of the surface; counted from free MoO2Cl2's Mo bonded to 2 O and 2 Cl; its sort is unchecked against measurements", "r²SCAN": -6.14, "RPBE": -6.02, "PBEsol": -5.79}, {"member": "Si(100)-(2×1), with one H on each dimer atom", "note": "3d5/2 of Mo in Cl2HMoO, bonded to O, H and 2 Cl, and to Si of the surface; counted from free MoO2Cl2's Mo bonded to 2 O and 2 Cl; its own record has a doubt; its sort is unchecked against measurements. Its energy was slow to settle, probably as electrons drifted into a level that the hole pulls down, so every functional's value may include some or all of that transfer.", "r²SCAN": -4.73, "HSE06": -4.81, "PBEsol": -4.7}], "agreement": {"margin": 0.1, "all methods": {"on_each_member's_sign": {"agree": 5, "disagree": 0}, "on_each_pair's_order": {"agree": 10, "disagree": 0}}, "PBEsol against r²SCAN": {"on_each_member's_sign": {"agree": 5, "disagree": 0}, "on_each_pair's_order": {"agree": 10, "disagree": 0}, "mean_difference": 0.356, "mean_absolute_difference_as_percent_of_the_mean_size": 6.4, "mean_absolute_difference_in_changes_between_members_as_percent_of_their_mean_size": 18.3}, "RPBE against r²SCAN": {"on_each_member's_sign": {"agree": 4, "disagree": 0}, "on_each_pair's_order": {"agree": 6, "disagree": 0}, "mean_difference": 0.155, "mean_absolute_difference_as_percent_of_the_mean_size": 2.7, "mean_absolute_difference_in_changes_between_members_as_percent_of_their_mean_size": 6.3}}}, {"quantity": "Cl 2p3/2 binding energy from the Fermi level, in eV", "methods_and_checks": ["Plane-wave PAW DFT in VASP 6.6.1, as the difference of total energies with and without a core hole, corrected on a surface for the hole's periodic images. Each functional takes the same structure, which r²SCAN+rVV10 in our DFT code relaxed, mostly from a learned potential's proposal. Each element's binding energies are tied to one measured line, so the functionals' agreement on their size shows little, and it's their changes between members that test them. The runs have a frozen core, and on our test molecules r²SCAN's 2p shifts of Al, Si, P and S were on average 6 to 7% larger than all-electron PySCF's, by up to 0.6 eV, and some metals' were off by as large a share or more. A small shift whose initial- and final-state parts nearly cancel can be off by a larger one. A member with unlike atoms of an element gives the sort that its note names. Unless the quantity names an element, that atom can be of another element from one member to the next, as the one that binds comes first. Outside metals each face has its own zero, its vacuum level, so a change of binding energy between faces includes that of their potentials, and spectra wouldn't show it as it stands. Members can differ in their site and coverage, and their own records have the known errors."], "members": [{"member": "bare Co(0001)", "note": "2p3/2 of Cl, bonded to 3 Co of the surface; its sort is unchecked against measurements", "r²SCAN": 198.57, "RPBE": 198.63, "PBEsol": 198.66}, {"member": "Ru(0001), with a quarter layer of O in hcp hollows (2×2)", "note": "2p3/2 of Cl, bonded to 2 Ru of the surface; its sort is unchecked against measurements", "r²SCAN": 198.25, "RPBE": 198.33, "PBEsol": 198.4}, {"member": "bare Mo(110)", "note": "2p3/2 of Cl, bonded to 3 Mo of the surface; its sort is unchecked against measurements", "r²SCAN": 199.33, "RPBE": 199.36, "PBEsol": 199.41}, {"member": "bare W(110)", "note": "2p3/2 of Cl, bonded to 3 W of the surface; its sort is unchecked against measurements", "r²SCAN": 199.55, "RPBE": 199.57, "PBEsol": 199.61}], "agreement": {"margin": 0.1, "all methods": {"on_each_member's_sign": {"agree": 4, "disagree": 0}, "on_each_pair's_order": {"agree": 6, "disagree": 0}}, "RPBE against r²SCAN": {"on_each_member's_sign": {"agree": 4, "disagree": 0}, "on_each_pair's_order": {"agree": 6, "disagree": 0}, "mean_difference": 0.0475, "mean_absolute_difference_as_percent_of_the_mean_size": 0.0, "mean_absolute_difference_in_changes_between_members_as_percent_of_their_mean_size": 4.5}, "PBEsol against r²SCAN": {"on_each_member's_sign": {"agree": 4, "disagree": 0}, "on_each_pair's_order": {"agree": 6, "disagree": 0}, "mean_difference": 0.095, "mean_absolute_difference_as_percent_of_the_mean_size": 0.0, "mean_absolute_difference_in_changes_between_members_as_percent_of_their_mean_size": 6.0}}}, {"quantity": "shift from free MoO2Cl2's Cl bonded to Mo, in eV", "methods_and_checks": ["Plane-wave PAW DFT in VASP 6.6.1, as the difference of total energies with and without a core hole, corrected on a surface for the hole's periodic images. Each functional takes the same structure, which r²SCAN+rVV10 in our DFT code relaxed, mostly from a learned potential's proposal. Each element's binding energies are tied to one measured line, so the functionals' agreement on their size shows little, and it's their changes between members that test them. The runs have a frozen core, and on our test molecules r²SCAN's 2p shifts of Al, Si, P and S were on average 6 to 7% larger than all-electron PySCF's, by up to 0.6 eV, and some metals' were off by as large a share or more. A small shift whose initial- and final-state parts nearly cancel can be off by a larger one. A member with unlike atoms of an element gives the sort that its note names. Unless the quantity names an element, that atom can be of another element from one member to the next, as the one that binds comes first. Outside metals each face has its own zero, its vacuum level, so a change of binding energy between faces includes that of their potentials, and spectra wouldn't show it as it stands. Members can differ in their site and coverage, and their own records have the known errors."], "members": [{"member": "bare Co(0001)", "note": "2p3/2 of Cl, bonded to 3 Co of the surface; counted from free MoO2Cl2's Cl bonded to Mo; its sort is unchecked against measurements", "r²SCAN": -2.96, "RPBE": -3.01, "PBEsol": -2.81}, {"member": "Ru(0001), with a quarter layer of O in hcp hollows (2×2)", "note": "2p3/2 of Cl, bonded to 2 Ru of the surface; counted from free MoO2Cl2's Cl bonded to Mo; its sort is unchecked against measurements", "r²SCAN": -3.08, "RPBE": -3.08, "PBEsol": -2.87}, {"member": "bare Mo(110)", "note": "2p3/2 of Cl, bonded to 3 Mo of the surface; counted from free MoO2Cl2's Cl bonded to Mo; its sort is unchecked against measurements", "r²SCAN": -2.58, "RPBE": -2.62, "PBEsol": -2.42}, {"member": "bare W(110)", "note": "2p3/2 of Cl, bonded to 3 W of the surface; counted from free MoO2Cl2's Cl bonded to Mo; its sort is unchecked against measurements", "r²SCAN": -2.08, "RPBE": -2.17, "PBEsol": -2.04}, {"member": "Si(100)-(2×1), with one H on each dimer atom", "note": "2p3/2 of Cl in Cl2HMoO, bonded to Mo; counted from free MoO2Cl2's Cl bonded to Mo; its own record has a doubt; its sort is unchecked against measurements. Its energy was slow to settle, probably as electrons drifted into a level that the hole pulls down, so every functional's value may include some or all of that transfer.", "r²SCAN": -2.85, "HSE06": -2.81, "PBEsol": -2.85}], "agreement": {"margin": 0.1, "all methods": {"on_each_member's_sign": {"agree": 5, "disagree": 0}, "on_each_pair's_order": {"agree": 7, "disagree": 0, "too_close_to_tell": 3}}, "PBEsol against r²SCAN": {"on_each_member's_sign": {"agree": 5, "disagree": 0}, "on_each_pair's_order": {"agree": 7, "disagree": 0, "too_close_to_tell": 3}, "mean_difference": 0.112, "mean_absolute_difference_as_percent_of_the_mean_size": 4.1, "mean_absolute_difference_in_changes_between_members_as_percent_of_their_mean_size": 22.7}, "RPBE against r²SCAN": {"on_each_member's_sign": {"agree": 4, "disagree": 0}, "on_each_pair's_order": {"agree": 5, "disagree": 0, "too_close_to_tell": 1}, "mean_difference": -0.045, "mean_absolute_difference_as_percent_of_the_mean_size": 1.7, "mean_absolute_difference_in_changes_between_members_as_percent_of_their_mean_size": 8.3}}}, {"quantity": "O 1s binding energy from the Fermi level, in eV", "methods_and_checks": ["Plane-wave PAW DFT in VASP 6.6.1, as the difference of total energies with and without a core hole, corrected on a surface for the hole's periodic images. Each functional takes the same structure, which r²SCAN+rVV10 in our DFT code relaxed, mostly from a learned potential's proposal. Each element's binding energies are tied to one measured line, so the functionals' agreement on their size shows little, and it's their changes between members that test them. The runs have a frozen core, and on our test molecules r²SCAN's 2p shifts of Al, Si, P and S were on average 6 to 7% larger than all-electron PySCF's, by up to 0.6 eV, and some metals' were off by as large a share or more. A small shift whose initial- and final-state parts nearly cancel can be off by a larger one. A member with unlike atoms of an element gives the sort that its note names. Unless the quantity names an element, that atom can be of another element from one member to the next, as the one that binds comes first. Outside metals each face has its own zero, its vacuum level, so a change of binding energy between faces includes that of their potentials, and spectra wouldn't show it as it stands. Members can differ in their site and coverage, and their own records have the known errors."], "members": [{"member": "bare Co(0001)", "note": "1s of O in ClMoO2, bonded to Mo, and to 3 Co of the surface; its sort is unchecked against measurements", "r²SCAN": 530.43, "RPBE": 530.55, "PBEsol": 530.77}, {"member": "Ru(0001), with a quarter layer of O in hcp hollows (2×2)", "note": "1s of O in ClMoO2, bonded to Mo, and to Ru of the surface; its sort is unchecked against measurements", "r²SCAN": 529.93, "RPBE": 529.98, "PBEsol": 530.17}, {"member": "bare Mo(110)", "note": "1s of O in ClMoO2, bonded to Mo, and to 3 Mo of the surface; its sort is unchecked against measurements", "r²SCAN": 530.48, "RPBE": 530.59, "PBEsol": 530.83}, {"member": "bare W(110)", "note": "1s of O in ClMoO2, bonded to Mo, and to W of the surface; its sort is unchecked against measurements", "r²SCAN": 529.97, "RPBE": 530.04, "PBEsol": 530.23}], "agreement": {"margin": 0.1, "all methods": {"on_each_member's_sign": {"agree": 4, "disagree": 0}, "on_each_pair's_order": {"agree": 4, "disagree": 0, "too_close_to_tell": 2}}, "RPBE against r²SCAN": {"on_each_member's_sign": {"agree": 4, "disagree": 0}, "on_each_pair's_order": {"agree": 4, "disagree": 0, "too_close_to_tell": 2}, "mean_difference": 0.0875, "mean_absolute_difference_as_percent_of_the_mean_size": 0.0, "mean_absolute_difference_in_changes_between_members_as_percent_of_their_mean_size": 11.8}, "PBEsol against r²SCAN": {"on_each_member's_sign": {"agree": 4, "disagree": 0}, "on_each_pair's_order": {"agree": 4, "disagree": 0, "too_close_to_tell": 2}, "mean_difference": 0.298, "mean_absolute_difference_as_percent_of_the_mean_size": 0.1, "mean_absolute_difference_in_changes_between_members_as_percent_of_their_mean_size": 19.4}}}, {"quantity": "shift from free MoO2Cl2's O bonded to Mo, in eV", "methods_and_checks": ["Plane-wave PAW DFT in VASP 6.6.1, as the difference of total energies with and without a core hole, corrected on a surface for the hole's periodic images. Each functional takes the same structure, which r²SCAN+rVV10 in our DFT code relaxed, mostly from a learned potential's proposal. Each element's binding energies are tied to one measured line, so the functionals' agreement on their size shows little, and it's their changes between members that test them. The runs have a frozen core, and on our test molecules r²SCAN's 2p shifts of Al, Si, P and S were on average 6 to 7% larger than all-electron PySCF's, by up to 0.6 eV, and some metals' were off by as large a share or more. A small shift whose initial- and final-state parts nearly cancel can be off by a larger one. A member with unlike atoms of an element gives the sort that its note names. Unless the quantity names an element, that atom can be of another element from one member to the next, as the one that binds comes first. Outside metals each face has its own zero, its vacuum level, so a change of binding energy between faces includes that of their potentials, and spectra wouldn't show it as it stands. Members can differ in their site and coverage, and their own records have the known errors."], "members": [{"member": "bare Co(0001)", "note": "1s of O in ClMoO2, bonded to Mo, and to 3 Co of the surface; counted from free MoO2Cl2's O bonded to Mo; its sort is unchecked against measurements", "r²SCAN": -2.95, "RPBE": -2.92, "PBEsol": -2.59}, {"member": "Ru(0001), with a quarter layer of O in hcp hollows (2×2)", "note": "1s of O in ClMoO2, bonded to Mo, and to Ru of the surface; counted from free MoO2Cl2's O bonded to Mo; its sort is unchecked against measurements", "r²SCAN": -3.26, "RPBE": -3.25, "PBEsol": -3.0}, {"member": "bare Mo(110)", "note": "1s of O in ClMoO2, bonded to Mo, and to 3 Mo of the surface; counted from free MoO2Cl2's O bonded to Mo; its sort is unchecked against measurements", "r²SCAN": -3.28, "RPBE": -3.22, "PBEsol": -2.89}, {"member": "bare W(110)", "note": "1s of O in ClMoO2, bonded to Mo, and to W of the surface; counted from free MoO2Cl2's O bonded to Mo; its sort is unchecked against measurements", "r²SCAN": -3.51, "RPBE": -3.53, "PBEsol": -3.32}, {"member": "Si(100)-(2×1), with one H on each dimer atom", "note": "1s of O, bonded to 2 Si of the surface; counted from free MoO2Cl2's O bonded to Mo; its sort is unchecked against measurements", "r²SCAN": -2.62, "HSE06": -2.73, "PBEsol": -2.67}], "agreement": {"margin": 0.1, "all methods": {"on_each_member's_sign": {"agree": 5, "disagree": 0}, "on_each_pair's_order": {"agree": 8, "disagree": 0, "too_close_to_tell": 2}}, "PBEsol against r²SCAN": {"on_each_member's_sign": {"agree": 5, "disagree": 0}, "on_each_pair's_order": {"agree": 8, "disagree": 0, "too_close_to_tell": 2}, "mean_difference": 0.23, "mean_absolute_difference_as_percent_of_the_mean_size": 8.0, "mean_absolute_difference_in_changes_between_members_as_percent_of_their_mean_size": 49.8}, "RPBE against r²SCAN": {"on_each_member's_sign": {"agree": 4, "disagree": 0}, "on_each_pair's_order": {"agree": 5, "disagree": 0, "too_close_to_tell": 1}, "mean_difference": 0.02, "mean_absolute_difference_as_percent_of_the_mean_size": 0.9, "mean_absolute_difference_in_changes_between_members_as_percent_of_their_mean_size": 15.3}}}, {"quantity": "shift from the substrate's own line, of a surface atom that the species has changed, in eV", "methods_and_checks": ["Plane-wave PAW DFT in VASP 6.6.1, as the difference of total energies with and without a core hole, corrected on a surface for the hole's periodic images. Each functional takes the same structure, which r²SCAN+rVV10 in our DFT code relaxed, mostly from a learned potential's proposal. Each element's binding energies are tied to one measured line, so the functionals' agreement on their size shows little, and it's their changes between members that test them. The runs have a frozen core, and on our test molecules r²SCAN's 2p shifts of Al, Si, P and S were on average 6 to 7% larger than all-electron PySCF's, by up to 0.6 eV, and some metals' were off by as large a share or more. A small shift whose initial- and final-state parts nearly cancel can be off by a larger one. A member with unlike atoms of an element gives the sort that its note names. Unless the quantity names an element, that atom can be of another element from one member to the next, as the one that binds comes first. Outside metals each face has its own zero, its vacuum level, so a change of binding energy between faces includes that of their potentials, and spectra wouldn't show it as it stands. Members can differ in their site and coverage, and their own records have the known errors."], "members": [{"member": "bare Co(0001)", "note": "2p3/2 of surface Co bonded to 9 Co, and to O of the species; its own record has a doubt; its sort is unchecked against measurements", "r²SCAN": -0.15, "RPBE": -0.23, "PBEsol": -0.24}, {"member": "Ru(0001), with a quarter layer of O in hcp hollows (2×2)", "note": "3d5/2 of surface Ru bonded to 9 Ru, and to O of the species; its sort is unchecked against measurements", "r²SCAN": -0.08, "RPBE": -0.07, "PBEsol": -0.05}, {"member": "bare Mo(110)", "note": "3d5/2 of surface Mo bonded to 10 Mo, and to O and Mo of the species; its sort is unchecked against measurements", "r²SCAN": -0.25, "RPBE": -0.25, "PBEsol": -0.26}, {"member": "bare W(110)", "note": "4f7/2 of surface W bonded to 10 W, and to O of the species; its sort is unchecked against measurements", "r²SCAN": 0.1, "RPBE": 0.08, "PBEsol": 0.08}, {"member": "Si(100)-(2×1), with one H on each dimer atom", "note": "2p3/2 of surface Si bonded to 2 Si, and to O and Mo of the species; its sort is unchecked against measurements", "r²SCAN": 1.13, "HSE06": 1.21, "PBEsol": 0.99}], "agreement": {"margin": 0.1, "all methods": {"on_each_member's_sign": {"agree": 3, "disagree": 0, "too_close_to_tell": 2}, "on_each_pair's_order": {"agree": 8, "disagree": 0, "too_close_to_tell": 2}}, "PBEsol against r²SCAN": {"on_each_member's_sign": {"agree": 3, "disagree": 0, "too_close_to_tell": 2}, "on_each_pair's_order": {"agree": 8, "disagree": 0, "too_close_to_tell": 2}, "mean_difference": -0.046, "mean_absolute_difference_as_percent_of_the_mean_size": 17.0, "mean_absolute_difference_in_changes_between_members_as_percent_of_their_mean_size": 14.0}, "RPBE against r²SCAN": {"on_each_member's_sign": {"agree": 2, "disagree": 0, "too_close_to_tell": 2}, "on_each_pair's_order": {"agree": 4, "disagree": 0, "too_close_to_tell": 2}, "mean_difference": -0.0225, "mean_absolute_difference_as_percent_of_the_mean_size": 19.0, "mean_absolute_difference_in_changes_between_members_as_percent_of_their_mean_size": 25.9}}}]}